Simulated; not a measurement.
{"formula": "Ca2Rh4CuSb3", "space_group": "P-4m2", "property": "relaxed structure and formation energy", "method": {"name": "r²SCAN", "program": "dft", "known_error": "On compounds other than oxides and halides in our tests, it missed measured formation enthalpies by 0.06 eV per atom and volumes by 1.6% on average. Its competing phases and elements may have used any of our builds. Put on one zero, their energies agreed within 0.13 meV per atom in nine of ten, but about one magnetic run in fifty ended in another state."}, "notes": ["A learned potential took the relaxation's first steps, and DFT finished it. No distortion of lower symmetry was looked for, except any that an order of spins or orbitals brings, so the crystal may be unstable against one.", "The values with spin–orbit coupling rest on a further run, with no atom moved. All the others leave it out.", "The hull is built from a list of measured and predicted phases of these elements, in the same method. Most of those were relaxed by a learned potential and then loosely by DFT, which in a few left the potential's cell as it was.", "In our tests the cohesive energies of 22 transition metals missed by 0.4 eV per atom on average, and a compound carries its elements' errors in proportion.", "The states at the Fermi level are averaged over about 0.1 eV.", "A label such as Rh1 counts that element's sites, in the structure's order.", "The formation energy is relative to fcc Ca, fcc Rh, fcc Cu and rhombohedral Sb.", "Our list of phases has no other structure of this formula, so none was compared."], "structure": {"cell": {"a": 4.273, "c": 10.935}, "sites": [["Ca", "2g", 0, 0.5, 0.264], ["Rh", "1a", 0, 0, 0], ["Rh", "1b", 0.5, 0.5, 0], ["Rh", "2g", 0, 0.5, 0.6307], ["Cu", "1c", 0.5, 0.5, 0.5], ["Sb", "1d", 0, 0, 0.5], ["Sb", "2g", 0, 0.5, 0.8634]], "relaxed_in": "r²SCAN", "before_relaxation": {"source": "a calculated one from the Alexandria database", "space_group": "P-4m2", "cell": {"a": 4.295, "c": 11.094}, "sites": [["Ca", "2g", 0, 0.5, 0.2653], ["Rh", "1a", 0, 0, 0], ["Rh", "1b", 0.5, 0.5, 0], ["Rh", "2g", 0, 0.5, 0.6327], ["Cu", "1c", 0.5, 0.5, 0.5], ["Sb", "1d", 0, 0, 0.5], ["Sb", "2g", 0, 0.5, 0.8638]]}}, "values": {"formation_energy_eV_per_atom": -0.667, "energy_above_hull_meV_per_atom": 38, "cohesive_energy_eV_per_atom": 4.41, "band_gap_eV": 0.0, "states_at_fermi_level_per_eV_per_atom": 0.55, "unenhanced_sommerfeld_coefficient_mJ_per_K2_per_mol_of_atoms": 1.31, "density_g_per_cm3": 7.66, "volume_Å3_per_atom": 19.96, "magnetic_order": "none", "formation_energy_with_spin_orbit_eV_per_atom": -0.663, "band_gap_with_spin_orbit_eV": 0.0, "states_at_fermi_level_with_spin_orbit_per_eV_per_atom": 0.56, "dimensions_of_bonding": 3, "is_polar": false, "nearest_neighbours_Å": {"Rh–Sb": 2.55, "Rh–Cu": 2.57, "Ca–Rh": 3.23}, "neighbours": {"Ca": "8 Rh (4 at 3.23 and 4 at 3.59 Å), 6 Sb (4 at 3.33 and 2 at 3.35 Å) and 2 Cu at 3.35 Å", "Rh1 and Rh2": "4 Sb at 2.61 Å, 4 Rh at 3.02 Å and 4 Ca at 3.59 Å", "Rh3": "3 Sb (1 at 2.55 and 2 at 2.57 Å), 2 Cu at 2.57 Å and 4 Ca at 3.23 Å", "Cu": "4 Rh at 2.57 Å, 4 Sb at 3.02 Å and 4 Ca at 3.35 Å [distorted cuboctahedron]", "Sb1": "4 Rh at 2.57 Å, 4 Cu at 3.02 Å and 4 Ca at 3.35 Å [distorted cuboctahedron]", "Sb2": "5 Rh (1 at 2.55 and 4 at 2.61 Å) and 4 Ca at 3.33 Å"}, "lowest_mixture_of_other_formulas": [{"formula": "Ca4Rh7Sb6", "space_group": "Im-3m", "share_of_atoms": 0.85, "formation_energy_eV_per_atom": -0.829, "structure_is_from": "Alexandria"}, {"formula": "Cu", "share_of_atoms": 0.1}, {"formula": "Rh", "share_of_atoms": 0.05}], "energy_above_that_mixture_meV_per_atom": 38}, "notes_on_the_results": {"notes": ["No lower state came from starting with parallel or opposed spins."]}, "run_times": {"relaxation_and_ground_state": ["The learned potential PET-MAD, first guess at the structure, which DFT may not use (10 atoms): 11 s on 4 vCPUs (AMD EPYC).", "r²SCAN single point, 11 runs (10 atoms): from 15 s (196 k-points, light settings) to 36 s (432 k-points) on 4 vCPUs (AMD EPYC), summing to 4.6 min.", "r²SCAN single point, 2 runs (20 atoms, spin-polarised, light settings): 22 s (98 k-points) and 35 s (96 k-points) on 16 vCPUs (AMD EPYC).", "r²SCAN relaxation (10 atoms, 196 k-points, 5 steps): 14 s on 16 vCPUs (AMD EPYC).", "r²SCAN single point with band energies (10 atoms, 256 k-points, bands at 121 k-points): 16 s on 16 vCPUs (AMD EPYC).", "r²SCAN single point with density of states (10 atoms, 147 k-points, 1,176-point k-mesh for the density of states): 12 s on 16 vCPUs (AMD EPYC).", "r²SCAN+SOC single point with density of states (10 atoms, 147 k-points, 1,176-point k-mesh for the density of states): 63 s on 16 vCPUs (AMD EPYC).", "Together these used 62 vCPU-minutes."]}}